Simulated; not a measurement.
{"formula": "Cs2GeI4", "space_group": "I4/mmm", "property": "spin–orbit splittings at the band edges", "method": {"name": "r²SCAN with spin–orbit coupling", "program": "dft", "known_error": "In our tests on 11 semiconductors with no atom heavier than tellurium, r²SCAN's split-off energies were typically 5% under the measured ones (in Carrier and Wei, arXiv:cond-mat/0403409), while its gaps are usually too narrow, and its spin splittings have had only one test against measurement (Sakano et al., arXiv:1205.3005)."}, "notes": ["The bands, and so the gap, were made self-consistent with spin–orbit coupling, with no atom moved.", "The crystal has an inversion, which with time reversal keeps every level twofold, so no band's spins are split.", "Coordinates of k are in the reciprocal axes of the conventional cell.", "The remaining notes are on the crystal's structure and ground state.", "With spin–orbit coupling a gap in r²SCAN+rVV10 is usually too narrow, so it needn't be nearer the real one than the gap without."], "caution": "The crystal's structure or ground state is in some doubt; see the notes after the results.", "structure": {"cell": {"a": 5.828, "c": 18.968}, "sites": [["Cs", "4e", 0, 0, 0.3594], ["Ge", "2a", 0, 0, 0], ["I", "4c", 0, 0.5, 0], ["I", "4e", 0, 0, 0.1595]], "relaxed_in": "r²SCAN+rVV10", "starting_structure": "a calculated one from the Open Quantum Materials Database"}, "values": {"r²SCAN_gap_without_the_coupling_eV": 1.05, "r²SCAN_gap_with_the_coupling_eV": 0.91, "valence_top_at": "zone-boundary point k = (0.5, 0.5, 0)", "conduction_bottom_at": "zone-boundary point k = (0.5, 0.5, 0)", "valence_spin_splitting_meV": 0, "valence_spin_splitting_coefficient_α_eV_Å": 0, "conduction_spin_splitting_meV": 0, "conduction_spin_splitting_coefficient_α_eV_Å": 0}, "ground_state": {"method": "r²SCAN+rVV10", "program": "dft", "energy_above_hull_meV_per_atom": 14, "magnetic_order": "none"}, "notes_on_the_results": {"notes": ["Without the coupling, neither edge is a threefold level that lies clear of the other bands, so no split-off energy is given.", "The remaining notes are on the crystal's structure and ground state.", "At its size, the gap in r²SCAN+rVV10 is typically 20 to 40% too narrow, by our tests, and can be under half the real one."]}, "run_times": {"this_property": ["r²SCAN single point, 2 runs (7 atoms): 5 s (32 k-points) and 10 s (147 k-points) on 4 vCPUs (Intel Xeon 6975P-C).", "r²SCAN single point with band energies, 4 runs (7 atoms, 32 k-points): from 5 s (bands at 16 k-points) to 56 s (bands at 41 k-points) on 4 vCPUs, summing to 83 s.", "r²SCAN+SOC single point with band energies (7 atoms, 32 k-points, with a search for the band edges over many further k-points): 13 s on 16 vCPUs (Intel Xeon).", "Together these used 10 vCPU-minutes."]}}